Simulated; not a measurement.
{"formula": "Fr2NaFeF6", "space_group": "Fm-3m", "property": "magnetocrystalline anisotropy and orbital moments", "method": {"name": "r²SCAN with spin–orbit coupling, in the projected form, by second variation", "program": "dft", "known_error": "On insulators with first-row d³ or high-spin d⁵ ions in our tests, it missed the measured anisotropy by up to 0.35 meV per magnetic atom. On eight of those in the DFT code, second variation missed by up to 0.13 meV, which was half of that crystal's measured value, and gave the wrong sign for one with a tiny anisotropy. r²SCAN has no unique form for spins that can tilt. On 60 random magnets with small cells, in the DFT code but with older PAW data and coarser k-meshes, the spin–orbit part in its multicollinear form, which we trust less, differed from the projected form's by a median of 21%, and had the other sign for 6. In the projected form, second variation came within 10% of self-consistent runs for 56 of the 58 of those that had both."}, "notes": ["These values belong to the calculated collinear order, which may well not be the real one, and another order would have others.", "The anisotropy is for 0 K, and includes the dipolar energy. We haven't tested the orbital moments against measurements.", "The remaining notes are on the crystal's structure and ground state.", "Nearly all the compounds of Fr from which the hull is built are copies of like elements' compounds, so a missing competing phase is likelier than usual.", "In our tests on five chlorides and bromides, the gap in r²SCAN with a U was up to 1.5 eV too narrow. We have tested no fluoride, whose gap may be several eV too narrow.", "r²SCAN+U can choose the wrong magnetic order, or give one to a crystal that really has none."], "caution": "Some of these results are doubtful; see the notes after them.", "values": {"anisotropy_constant_MJ_per_m3": -0.022, "anisotropy_energy_meV_per_magnetic_atom": -0.024, "easy_plane_at_right_angles_to": "c", "direction_is_clear_of_the_known_error": false, "orbital_moments_μB": {"spins along c": {"Fe": 0.014}, "spins along a": {"Fe": 0.014}}}, "structure": {"cell": {"a": 8.871}, "sites": [["Fr", "8c", 0.25, 0.25, 0.25], ["Na", "4a", 0, 0, 0], ["Fe", "4b", 0.5, 0.5, 0.5], ["F", "24e", 0.2783, 0, 0]], "relaxed_in": "r²SCAN+U (U = 2.5 eV on Fe)", "starting_structure": "a guess, made by putting other elements into another crystal's structure, with its cell estimated from like compounds, by learned potentials and a fit to DFT's volumes"}, "ground_state": {"method": "r²SCAN+U", "program": "dft", "energy_above_hull_meV_per_atom": 14, "magnetic_order": "antiferromagnetic", "kind_of_order_is_decided_in_this_method": false}, "notes_on_the_results": {"notes": ["In the calculated order, spins are opposed in 2/3 of the Fe–Fe pairs at 6.27 Å and in none at 8.87 Å. The real crystal's pattern can be another.", "Spin–orbit coupling is added to the collinear state by second variation. In r²SCAN the spin moments within atomic spheres are Fe ±4.04, F ±0.10 μB. This calculation leaves out the U, so its moments and gap differ from the ground state's. Without spin–orbit coupling, and on a rough k-mesh, the gap is about 2.9 eV.", "The spins come out lying in the plane at right angles to c. Along c they cost 0.0243 meV per magnetic atom more, so K = −0.0223 MJ/m³. K is less than semilocal functionals usually miss by in an insulator, so which direction is easier isn't settled. The order has less symmetry than the crystal, and this is for the domain whose spins are reversed by the shortest step along [011] and kept by that along [110].", "In meV per magnetic atom, the energy along a less that along c is made of +0.0010 from spin–orbit coupling in second variation and −0.0253 from the dipolar fields between the atoms (without a sample's shape). Half the change in each element's spin–orbit energy is Fr +0.0016, Na +0.0000, Fe −0.0005, F +0.0000. That splits what two elements cause together equally between them, and would add up to the first part if second order were exact.", "Orbital moments are means over a site's atoms, projected on orthogonalised (Löwdin) atomic orbitals, in second variation, and positive where parallel to the atom's spin.", "The dipolar part is summed over the spin density of the run without spin–orbit coupling. It leaves out each atom's field on itself, taking an atom to be all the points that lie nearest to it.", "In its projected form, r²SCAN sees the spin density only along the direction that is being tested, so a tilt of the spins away from that direction has no exchange field.", "By the DFT code's own check, second variation's spin–orbit part may be off even in sign, through terms of higher order in the coupling or too coarse a k-mesh.", "The finest k-mesh has 256 points, with a smearing of 0.05 eV. The directions are compared by their free energies at that smearing. The PAW data and the cutoff, of 627 eV, are the defaults of the DFT code.", "The remaining notes are on the crystal's structure and ground state.", "The crystal lies 14 meV per atom above another structure of this formula, one built by analogy with a form of Cs₂NaFeF₆, in space group R-3m.", "The magnetic order is undecided, since the lowest states are too close to rank with confidence."]}, "run_times": {"this_property": ["r²SCAN single point (20 atoms, 32 k-points, spin-polarised): 12 s on 4 vCPUs (Intel Xeon).", "NumPy and SciPy, dipolar sum over the spin density: 11 s on 4 vCPUs (Intel Xeon).", "r²SCAN single point with force-theorem magnetic anisotropy, continued from the converged state, 2 runs (20 atoms, 32 k-points, spin-polarised): 43 s and 1.8 min (256-point k-mesh for the non-self-consistent bands) on 4 vCPUs (Intel Xeon).", "Together these used 12 vCPU-minutes."]}}